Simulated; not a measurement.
{"formula": "Ba2Co(OH)6", "space_group": "P2_1/c", "property": "lattice thermal conductivity", "of": {"temperature_K": 300}, "method": {"name": "the phonons' Boltzmann equation with three-phonon, four-phonon and isotope scattering but none by spins, and wave-like tunnelling between branches, on forces from r²SCAN+U", "program": "The DFT code, phono3py 4.13 and FourPhonon 1.3, with our own scripts for the force constants", "known_error": "In our tests near 300 K, some in PBEsol, crystals that were too anharmonic for this method or had imaginary modes came out at 0.3 to 4 times the measured value."}, "notes": ["The forces are those of the antiferromagnetic state that was calculated, at 0 K. Heat that the spins carry is left out, and so is their scattering of phonons. That scattering would lower the lattice's part, above all where the spins are disordered. In our test at 300 K, MnF₂, MnO and MnTe, and NiO and Fe₂O₃ with a U, came out at 0.7 to 1.4 times their measured conductivities, but Cr₂O₃ at 3.4 times.", "Wavevectors q are in the reciprocal axes of the conventional cell.", "The remaining notes are on the crystal's structure and ground state.", "In our tests on oxides, the gap in r²SCAN with a U missed measured ones by 0.5 eV on average, and was about as often too wide as too narrow.", "r²SCAN+U can choose the wrong magnetic order, or give one to a crystal that really has none."], "caution": "Some of these results are doubtful; see the notes after them.", "values": {"conductivity_W_per_m_K": null}, "structure": {"cell": {"a": 5.984, "b": 6.295, "c": 10.349, "beta": 124.94}, "sites": [["Ba", "4e", 0.2694, 0.0602, 0.7474], ["Co", "2a", 0, 0, 0], ["O", "4e", 0.1645, 0.0137, 0.2433], ["O", "4e", 0.2184, 0.7263, 0.0352], ["O", "4e", 0.3499, 0.2111, 0.0425], ["H", "4e", 0.2739, 0.1733, 0.4675], ["H", "4e", 0.3217, 0.5753, 0.8114], ["H", "4e", 0.3106, 0.7219, 0.9832]], "relaxed_in": "r²SCAN+U (U = 2.3 eV on Co)", "starting_structure": "a measured one from the Crystallography Open Database"}, "ground_state": {"method": "r²SCAN+U", "program": "dft", "energy_above_hull_meV_per_atom": 0, "magnetic_order": "antiferromagnetic"}, "notes_on_the_results": {"notes": ["The conductivity isn't settled, since the calculation gives its phonons a mean width of 21.8% of their frequencies, counting none as over 100%, which is too wide for the method, whose limit is 8%. That width may be the method's error, since the crystal has stiff bonds, with phonons up to 3723 cm⁻¹, and where such bonds swing, as in a molecular ion, this method can overstate four-phonon scattering. Without four-phonon scattering, whose calculated rates are unsure once they are so high, the mean width would be 5.6%. The fitted force constants give no imaginary phonon.", "The solution itself came to 1.36 W/(m K), as a mean over directions. That and the figures below may be far off, and count as no values. In our tests, crystals that were too anharmonic mostly came out at 0.4 to 0.9 times their measured conductivities, but CuI at 4 times. The force constants were fitted to the forces in 70 randomly displaced supercells, with Born charges found by perturbation theory with PBEsol+U, on the crystal as relaxed in that, with a U of 3.32 eV on Co.", "By direction, the solution came to 1.39 W/(m K) along a, 1.26 along b and 1.48 along c, and its principal values are 1.26, 1.34 and 1.48. The lowest lies along b.", "The heat capacity is 2.52 MJ/(m³ K). In displacements as large as classical thermal motion's, the cubic forces are 23% of the harmonic ones. The strongest bonds set that figure, which says little of a loosely held atom. Over all the modes, most of which carry little heat, the phonons' widths are on average 21.8% of their frequencies, and would be 5.6% without four-phonon scattering. Four-phonon collisions make 40% of the scattering of those that carry the heat.", "Half of the heat is carried by phonons below 40 cm⁻¹, and nine tenths below 210, in a spectrum that reaches 3723 and whose widest gap runs from 921 to 3652. Half is carried by free paths of over 8.9 nm, in modes that hold 0.58% of the heat capacity. Half is carried by phonons that are faster than 2.1 km/s, and half by those that live longer than 3.5 ps. These medians follow whichever modes still carry the heat, so more scattering can raise them.", "By frequency, in steps of 50 cm⁻¹ from zero, the shares of the heat are 68, 18, 2, 1, 2 and 4%, with 4% above 300. By branch, counted from the lowest at each wavevector, the first 6 carry 23, 34, 19, 3, 2 and 1%, and the other 84 together 17%.", "These are the 8 modes with the largest shares of the heat on this mesh of 147 wavevectors, each with its number of equivalent wavevectors, its frequency, speed and lifetime, and their joint share: branch 1 at q = (0, 1/7, 0), ×2, 18 cm⁻¹, 2.2 km/s, 20 ps, 4.5%; branch 3 at q = (0, 1/7, 0), ×2, 25 cm⁻¹, 3.0 km/s, 10 ps, 4.5%; branch 2 at q = (1/7, 1/7, 0), ×4, 29 cm⁻¹, 2.4 km/s, 6.7 ps, 4.0%; branch 2 at q = (0, 1/7, 0), ×2, 19 cm⁻¹, 2.5 km/s, 13 ps, 3.8%; branch 2 at q = (1/7, 1/7, −1/3), ×4, 26 cm⁻¹, 2.2 km/s, 6.5 ps, 3.6%; branch 3 at q = (1/7, 1/7, 0), ×4, 49 cm⁻¹, 3.2 km/s, 3.2 ps, 3.4%; branch 2 at q = (0, 0, 1/3), ×2, 33 cm⁻¹, 2.5 km/s, 7.1 ps, 3.0%; branch 3 at q = (1/7, 1/7, −1/3), ×4, 51 cm⁻¹, 2.6 km/s, 3.5 ps, 2.9%. The modes nearest Γ also stand for the longer waves that the mesh misses, so their shares, and those of the lowest frequencies, depend on the mesh. The four-phonon rates are sampled at random, so the lifetime and share of a mode that is scattered mostly that way can be far off.", "It would be 35% higher without four-phonon scattering, the same with one isotope of each element, and the same by relaxation times. Tunnelling between modes gives 63% of it, or 0.85 W/(m K), which is left out of the shares of the heat above. Our own correction for the longest sound waves, which phono3py's mesh samples poorly, gives 8% of the conductivity. In grains of 100 nm, whose walls scatter every phonon, it is 1.30 W/(m K), or 96% as much. That includes 0.85 W/(m K) of tunnelling, which was calculated again with the walls' scattering added to the modes' widths. Of the heat in those grains, tunnelling aside, half is carried below 40 cm⁻¹ and nine tenths below 239, and the lowest three branches carry 74%. With tunnelling, the conductivity within such a grain is 1.34 W/(m K) along a, 1.18 along b and 1.42 along c. Tunnelling isn't calculated again for the mean values without four-phonon scattering and with one isotope of each element, but is held at 0.85 W/(m K).", "By the fitted force constants, the lowest optical mode at Γ is 65 cm⁻¹, with 92% of its kinetic energy on Ba; and the lowest mode of the waves that double the cell, at q = (0, 0, 1/2), is 42 cm⁻¹, moving the atoms mostly along b, with 74% of its kinetic energy on Ba and 16% on O. A mode can be low because its atoms are heavy, so these shares needn't show which atom is held most loosely.", "At 300 K its phonons are strongly damped. Heat then also shifts their frequencies, which is left out, and can change the value by a third or more. The widths and the four-phonon share may be too high, and the conductivity too low, since the crystal has stiff bonds, with phonons up to 3723 cm⁻¹, and where such bonds swing, as in a molecular ion, this method can overstate four-phonon scattering. Hydrogen's zero-point motion is large, and its effect on the force constants is left out. In our test, r²SCAN gave LiH 1.5 times its measured conductivity, and NaH 3 times a pressed pellet's.", "A separate calculation of its harmonic spectrum, by frozen waves, found no imaginary mode at its own wavevectors."]}, "run_times": {"this_property": ["Drawing of randomly displaced supercells: 5 s on 4 vCPUs (AMD EPYC).", "r²SCAN+U single point, 74 runs (spin-polarised): from 18 s (120 atoms, 2 k-points) to 77 s (150 atoms, 4 k-points) on 16 vCPUs (AMD EPYC), summing to 50 min.", "PBEsol+U single point, 3 runs (30 atoms, spin-polarised): from 10 s (36 k-points) to 34 s (126 k-points) on 16 vCPUs (AMD EPYC), summing to 55 s.", "PBEsol+U search for the lowest filling of the orbitals (30 atoms, 8 k-points, spin-polarised, light settings): 26 s on 4 vCPUs (AMD EPYC).", "PBEsol+U relaxation (30 atoms, 36 k-points, spin-polarised, 8 steps): 28 s on 16 vCPUs (AMD EPYC).", "PBEsol+U single point with band energies, 2 runs (30 atoms, 126 k-points, spin-polarised): 35 s (bands at 45 k-points) and 44 s (bands at 141 k-points) on 16 vCPUs (AMD EPYC).", "PBEsol+U DFPT permittivity and Born charges with their ground state (30 atoms, 60 k-points, further k-points of its own for the field's response, spin-polarised): 4.5 min on 16 vCPUs (AMD EPYC).", "phono3py and FourPhonon, phonon Boltzmann transport with three-phonon scattering and randomly sampled four-phonon processes, after a fit of force constants to given forces (30 atoms, 147 three-phonon q-points): 7.8 min on 16 vCPUs (AMD EPYC).", "Together these used 18 vCPU-hours."]}}